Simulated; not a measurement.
{"kind": "a ferroelectric domain wall's energy and its barrier to moving", "material": "HfO₂", "phase": "the polar orthorhombic phase (Pca2₁), with its long axis a, its polar and spacer layers of oxygen stacked along b, and its polar axis c. Its non-polar parent is taken as the cubic fluorite", "condition": "a bulk crystal strained across its polar axis, by 0% along a and −1.5% along b, with c relaxed, as in a film", "wall": "180° wall on (010), with the tetragonal pattern reversed and the polar layers in register, which is locally Pbca", "domains": "B is A under the operation (a,b,−c) about a cation's site of the cubic fluorite. The tetragonal pattern is the oxygen columns' alternating shift along a.", "route": "As the wall moves, the threefold oxygens pass through the cations' plane, into the next tetrahedron along c. A layer that is half switched shears towards the monoclinic phase, and isn't counted as a form of this wall.", "method": "Plane-wave PAW DFT at 0 K, with no applied field and no zero-point energy, in our DFT code, whose builds are named with the runs below. The main method is r²SCAN+rVV10, on whose forces the structures were relaxed. The periodic cell has 132 sites and two walls, and is 54 Å long. Its first two vectors are the single domain's, and its third was free, under that domain's own stress, so that the energies are enthalpies. The two domains were joined at a plane and relaxed, from 1 start. The learned potential PET-MAD then relaxed 15 shaken or shifted copies of one wall, and found no other low form that passed our tests, which bar a sheared one. The step is a climbing elastic band of 9 images, on which one wall moves by 4.94 Å to its next like place, everywhere at once. PET-MAD relaxed 4 starting paths, and DFT 1 of them, with steps that the potential proposed. The barrier counts from the wall's own form, and a band can pass a monoclinic layer that lies lower than its images show. For those starts and steps, a rough term for long-range electric fields was added to the potential. All that was done again in r²SCAN and PBEsol, each from its own relaxed crystal. The values in LDA and HSE06 are single points on the main method's structures, stretched to each one's own lattice, which tend to agree better than separate relaxations would. Our DFT code's energies are on a 4×4×1 k-mesh through Γ, where the relaxations had it shifted, at a cutoff of 540 eV (510 in HSE06). Its search for lower electronic states was on for each of those points, which were closed shells, without spin. A real wall moves far more easily, by small nuclei and with the help of heat.", "numerical_checks": "In a few early wurtzites and PbTiO₃, VASP's wall energies and barriers on the same structures lay within 3% of these. In 19 walls a search three times as wide changed no energy by over 0.1%, and lowered no barrier by over 3.4 mJ/m² (7%). In short cells of 17 wurtzites and PbTiO₃ the RPA's wall energies lay 3 to 14% over r²SCAN's, and its barriers within 9%. In AgI, CuI and CuBr its energies were 25 to 290% higher, and its barriers up to 41%. In nine fluorites its energies lay within 3%, but for the Pbca wall's, which were about 10 mJ/m² (35 to 71%) lower, and its barriers were up to 54% higher. In longer cells GaN's values moved by under 1%, and the energy and barrier of PbTiO₃'s 90° wall by 1.5 and 11%.", "series": ["The 180° wall on (010), with the tetragonal pattern reversed and the polar layers in register, which is locally Pbca, moving so that the threefold oxygens pass through the cations' plane, into the next tetrahedron along c, in bulk HfO₂ that is strained across its polar axis, changing the strain along b"], "lab_check": "No measured wall energy, barrier or binding energy was found for HfO₂ or ZrO₂, so these values are unchecked. Of the first twelve 180° walls calculated in Hf₀.₅Zr₀.₅O₂, the main method's lowest is the one that is locally Pbca, which is the one that has been imaged (PMC8814215). That is a weak test, since earlier calculations agree. A preprint's line scans find more La at two of HfO₂'s walls than in the domains (arXiv:2603.15041), and our mark, set beforehand, was that La paired with a vacancy binds by over 0.05 eV at more than half of the walls. It does so at four of the six that were calculated, one of them by only 0.07 eV, and the other two give no binding, since the vacancy hops. That too is weak, as it tests only a sign, and our rule for telling a hop was settled after those runs.", "wall_energy_mJ_per_m2": {"r²SCAN+rVV10": -56.9, "r²SCAN": -45.5, "PBEsol": -48.6, "LDA": -56.6, "HSE06": -38.1}, "barrier_to_one_step_mJ_per_m2": {"r²SCAN+rVV10": 216.5, "r²SCAN": 222.9, "PBEsol": 210.7, "LDA": 228.1, "HSE06": 246.7}, "agreement": "The methods agree on the sign of the wall's energy, and span 33% of the largest value. The methods agree on the sign of the barrier, and span 15% of the largest value.", "frame": "The wall lies in the xy plane, with the domain A above it and B below, and a step moves it upwards, so that B grows. From the non-polar parent, A's cations are shifted against its anions towards +x, and B's towards −x, and at a 90° wall both towards +z as well. A row is a line of atoms along x.", "in_r²SCAN+rVV10": {"single_domain": {"lattice_Å": {"a": 5.231, "b": 4.942, "c": 5.069}, "tensile_stress_GPa": {"a": -1.9, "b": -5.6, "c": 0.0}, "change_of_polarisation_as_the_wall_passes_by_Berry_phases_µC_per_cm2": 134.9}, "expansion_across_the_wall_pm": -4, "offset_of_A's_cation_lattice_from_B's_along_x_and_y_pm": [-9, 0], "rows_across_the_wall": {"columns": "element, height above the wall (Å), shift along x (Å) from the middle of its four cations in the cubic parent", "rows": ["O -7.4 0.593", "O -7.4 0.595", "O -4.9 -0.005", "O -4.9 -0.006", "O -2.5 0.616", "O -2.5 0.628", "O 0.0 0.016", "O 0.0 -0.016", "O 2.5 -0.628", "O 2.5 -0.617", "O 4.9 0.006", "O 4.9 0.005", "O 7.4 -0.595", "O 7.4 -0.593"]}, "bonds_and_charges": {"about": "An ion's neighbours are the counter-ions within 1.27 times the mean of its three shortest bonds.", "in_a_domain": {"O": {"least_and_most_Bader_charge": [-1.37, -1.36]}, "Hf": {"ions_by_number_of_neighbours": {"7": 4}, "shortest_mean_longest_bond_Å": [2.017, 2.137, 2.213], "least_and_most_Bader_charge": [2.73, 2.73]}}, "within_2.9_Å_of_the_wall": {"O": {"least_and_most_Bader_charge": [-1.37, -1.36]}, "Hf": {"ions_by_number_of_neighbours": {"7": 4}, "shortest_mean_longest_bond_Å": [2.017, 2.135, 2.202], "least_and_most_Bader_charge": [2.73, 2.73]}}, "the_same_at_the_top_of_the_step": {"Hf": {"ions_by_number_of_neighbours": {"6": 2, "7": 4}, "shortest_mean_longest_bond_Å": [1.992, 2.125, 2.208], "least_and_most_Bader_charge": [2.71, 2.73]}, "O": {"least_and_most_Bader_charge": [-1.37, -1.35]}}}, "step": {"wall's_area_in_the_cell_Å2": 26.5, "images'_energies_meV": [0, 7, 64, 243, 358, 17, 358, 248, 70, 7, 0], "share_of_the_step's_dipole_by_formal_charges": [0.0, 0.01, 0.05, 0.15, 0.27, 0.5, 0.73, 0.85, 0.95, 0.99, 1.0], "furthest_move": "O, by 1.18 Å", "order": "The cell's 2 moving rows go partly out of step."}}, "in_r²SCAN": {"lattice_Å": {"a": 5.246, "b": 4.955, "c": 5.084}, "tensile_stress_GPa": {"a": -1.8, "b": -5.6, "c": 0.0}, "change_of_polarisation_as_the_wall_passes_by_Berry_phases_µC_per_cm2": 137.4}, "in_PBEsol": {"lattice_Å": {"a": 5.228, "b": 4.942, "c": 5.068}, "tensile_stress_GPa": {"a": -1.8, "b": -5.3, "c": 0.0}, "change_of_polarisation_as_the_wall_passes_by_Berry_phases_µC_per_cm2": 134.6}, "band_edges": {"about": "On the k-mesh, with the potentials lined up in the middles of the domains.", "r²SCAN+rVV10": {"gap_of_a_single_domain_eV": 4.994, "gap_of_the_cell_with_walls_eV": 4.916, "shifts_of_its_valence_and_conduction_edges_eV": [-0.01, -0.09]}, "HSE06": {"gap_of_a_single_domain_eV": 6.129, "gap_of_the_cell_with_walls_eV": 6.049, "shifts_of_its_valence_and_conduction_edges_eV": [-0.01, -0.09]}}, "structure_in_r²SCAN+rVV10": {"about": "The atoms within 5.5 Å of the plane where the domains were joined, in Å.", "cell": [[5.069, 0.0, 0.0], [0.0, 5.231, 0.0], [0.0, 0.0, 54.293]], "atoms": ["O 1.312 1.373 -4.707", "O 3.847 1.242 -4.707", "O 1.311 3.992 -5.149", "O 3.846 3.855 -5.149", "Hf 0.052 2.795 -3.789", "Hf 2.586 -0.180 -3.789", "O -0.608 1.957 -2.069", "O 1.926 0.658 -2.069", "O -0.597 4.570 -2.851", "O 1.937 3.276 -2.851", "Hf 0.033 0.184 -1.131", "Hf 2.568 2.431 -1.130", "O 1.286 1.372 0.236", "O 3.821 1.243 0.236", "O 1.255 3.858 -0.240", "O 3.789 3.988 -0.240", "Hf -0.027 2.800 1.127", "Hf 2.508 -0.184 1.127", "O 0.604 1.954 2.847", "O 3.138 0.661 2.847", "O 0.615 4.573 2.065", "O 3.149 3.274 2.065", "Hf -0.045 0.180 3.785", "Hf 2.489 2.435 3.785", "O 1.230 1.239 5.145", "O 3.764 1.376 5.145", "O 1.229 3.857 4.703", "O 3.763 3.989 4.703"]}, "run_times": ["r²SCAN+rVV10 relaxation of the unit cell in our DFT code, with starts or steps proposed by the learned potential PET-MAD, and its Berry phases, 2 runs (12 atoms): 73 to 414 s each on 8 vCPUs (AMD EPYC, Intel Xeon).", "r²SCAN+rVV10 relaxations and elastic bands of a clean wall in our DFT code, with starts or steps proposed by the learned potential PET-MAD and a rough term for long-range fields (132 atoms): 7,769 s on 16 vCPUs (Intel Xeon).", "r²SCAN+rVV10 single points in our DFT code, with a search for lower electronic states (132 atoms): 1,069 s on 16 vCPUs (AMD EPYC).", "LDA relaxation of the unit cell in our DFT code, with starts or steps proposed by the learned potential PET-MAD, and its Berry phases, 2 runs (12 atoms): 55 to 126 s each on 8 vCPUs (AMD EPYC).", "LDA single points in our DFT code, with a search for lower electronic states (132 atoms): 234 s on 16 vCPUs (AMD EPYC).", "HSE06 relaxation of the unit cell in our DFT code, with starts or steps proposed by the learned potential PET-MAD, 2 runs (12 atoms): 63 to 87 s each on 8 vCPUs (AMD EPYC, Intel Xeon).", "HSE06 single points in our DFT code, with a search for lower electronic states (132 atoms): 14,082 s on 32 vCPUs (Intel Xeon).", "r²SCAN relaxation of the unit cell in our DFT code, with starts or steps proposed by the learned potential PET-MAD, and its Berry phases, 2 runs (12 atoms): 61 to 381 s each on 8 vCPUs (AMD EPYC, Intel Xeon).", "r²SCAN relaxations and elastic bands of a clean wall in our DFT code, with starts or steps proposed by the learned potential PET-MAD and a rough term for long-range fields (132 atoms): 4,733 s on 16 vCPUs (AMD EPYC).", "r²SCAN single points in our DFT code, with a search for lower electronic states (132 atoms): 999 s on 16 vCPUs (AMD EPYC).", "PBEsol relaxation of the unit cell in our DFT code, with starts or steps proposed by the learned potential PET-MAD, and its Berry phases, 2 runs (12 atoms): 63 to 72 s each on 8 vCPUs (AMD EPYC).", "PBEsol relaxations and elastic bands of a clean wall in our DFT code, with starts or steps proposed by the learned potential PET-MAD and a rough term for long-range fields (132 atoms): 7,845 s on 16 vCPUs (Intel Xeon).", "PBEsol single points in our DFT code, with a search for lower electronic states (132 atoms): 279 s on 16 vCPUs (AMD EPYC)."]}